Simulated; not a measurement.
{"formula": "MnNi4Ga3", "space_group": "R-3m", "property": "magnetocrystalline anisotropy and orbital moments", "method": {"name": "r²SCAN with spin–orbit coupling, in the projected form, by second variation, summed by tetrahedra", "program": "dft", "known_error": "On 20 ferromagnetic metals in our tests, given their measured structures and orders, it had the measured easy direction for 16 and the anisotropy constant within a factor of two for 10, but another order can reverse its sign. r²SCAN has no unique form for spins that can tilt. On 60 random magnets with small cells, in the DFT code but with smearing, older PAW data and coarser k-meshes, the spin–orbit part in its multicollinear form, which we trust less, differed from the projected form's by a median of 21%, and had the other sign for 6. In the projected form, second variation came within 10% of self-consistent runs for 56 of the 58 of those that had both."}, "notes": ["The anisotropy is for 0 K, and includes the dipolar energy. We haven't tested the orbital moments against measurements.", "An element's sites are numbered as they come in the structure.", "The remaining notes are on the crystal's structure and ground state.", "r²SCAN can give a metal moments that are too large, or that the real one lacks, and can choose the wrong order."], "values": {"anisotropy_constant_MJ_per_m3": -0.12, "anisotropy_energy_meV_per_magnetic_atom": -0.07, "easy_plane_at_right_angles_to": "c", "direction_is_clear_of_the_k_point_error": true, "field_that_turns_it_out_of_the_plane_T": 0.51, "spin_magnetisation_T": 0.57, "orbital_moments_μB": {"spins along c": {"Mn": 0.017, "Ni1": 0.004, "Ni2": 0.021}, "spins along a": {"Mn": 0.015, "Ni1": 0.004, "Ni2": 0.024}}}, "structure": {"cell": {"a": 4.072, "c": 20.029}, "sites": [["Mn", "3a", 0, 0, 0], ["Ni", "6c", 0, 0, 0.1276], ["Ni", "6c", 0, 0, 0.3776], ["Ga", "3b", 0, 0, 0.5], ["Ga", "6c", 0, 0, 0.2536]], "relaxed_in": "r²SCAN", "starting_structure": "a calculated one from the Alexandria database"}, "ground_state": {"method": "r²SCAN", "program": "dft", "energy_above_hull_meV_per_atom": 26, "magnetic_order": "ferromagnetic"}, "notes_on_the_results": {"notes": ["Spin–orbit coupling is added to the collinear state by second variation. In r²SCAN the spin moments within atomic spheres are Mn 3.71, Ni1 0.10, Ni2 0.40 μB. The magnetic atoms are taken to be those of Mn.", "The spins lie in the plane at right angles to c. Along c they cost 0.070 meV per magnetic atom more, so K = −0.116 MJ/m³, to within about 0.007 from the k-points and how they are summed.", "In meV per magnetic atom, the energy along a less that along c is made of −0.008 from spin–orbit coupling in second variation with smearing, +0.004 from removing the smearing and −0.066 from the dipolar fields between the atoms (without a sample's shape). Half the change in each element's spin–orbit energy is Mn +0.009, Ni +0.004, Ga −0.020. That splits what two elements cause together equally between them, and would add up to the first part if second order were exact. The shares leave out what removing the smearing adds, so they are at best a rough guide to which element causes the anisotropy.", "Orbital moments are means over a site's atoms, projected on orthogonalised (Löwdin) atomic orbitals, in second variation, and positive where parallel to the atom's spin.", "As a magnet it has no easy axis, and so no magnetic hardness.", "The dipolar part is summed over the spin density of the run without spin–orbit coupling. It leaves out each atom's field on itself, taking an atom to be all the points that lie nearest to it.", "In its projected form, r²SCAN sees the spin density only along the direction that is being tested, so a tilt of the spins away from that direction has no exchange field.", "The finest k-mesh has 4,000 points. The directions' energies are summed on it by tetrahedra, which have no smearing but converge more slowly with the k-mesh. The density, the spin and orbital moments and the elements' shares have a Gaussian smearing of 0.1 eV. The PAW data and the cutoff, of 528 eV, are the defaults of the DFT code."]}, "run_times": {"this_property": ["r²SCAN single point (8 atoms, 500 k-points, spin-polarised): 23 s on 4 vCPUs (Intel Xeon).", "NumPy and SciPy, dipolar sum over the spin density: 4 s on 4 vCPUs (Intel Xeon).", "r²SCAN single point with force-theorem magnetic anisotropy, continued from the converged state (8 atoms, 500 k-points, 4,000-point k-mesh for the non-self-consistent bands, spin-polarised): 3.9 min on 4 vCPUs (Intel Xeon).", "Together these used 17 vCPU-minutes."]}}